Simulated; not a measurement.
{"formula": "Mg3Al", "space_group": "Imm2", "property": "relaxed structure and formation energy", "method": {"name": "r²SCAN", "program": "dft", "known_error": "On alloys and other crystals with few anions or none in our tests, it missed measured formation enthalpies by 0.05 eV per atom and volumes by 1.5% on average. Its competing phases and elements may have used any of our builds. Put on one zero, their energies agreed within 0.13 meV per atom in nine of ten, but about one magnetic run in fifty ended in another state."}, "notes": ["A learned potential took the relaxation's first steps, and DFT finished it. No distortion of lower symmetry was looked for, except any that an order of spins or orbitals brings, so the crystal may be unstable against one.", "The hull is built from a list of measured and predicted phases of these elements, in the same method. Most of those were relaxed by a learned potential and then loosely by DFT, which in a few left the potential's cell as it was.", "The states at the Fermi level are averaged over about 0.1 eV.", "A label such as Mg1 counts that element's sites, in the structure's order.", "The formation energy is relative to hcp Mg and fcc Al."], "structure": {"cell": {"a": 3.079, "b": 10.055, "c": 5.344}, "sites": [["Mg", "2a", 0, 0, 0], ["Mg", "4d", 0, 0.2429, 0.3417], ["Al", "2b", 0, 0.5, 0.0123]], "relaxed_in": "r²SCAN", "before_relaxation": {"source": "a calculated one from the Alexandria database", "space_group": "Imm2", "cell": {"a": 3.161, "b": 10.002, "c": 5.348}, "sites": [["Mg", "2a", 0, 0, 0], ["Mg", "4d", 0, 0.2426, 0.3479], ["Al", "2b", 0, 0.5, 0.0136]]}}, "values": {"formation_energy_eV_per_atom": 0.033, "energy_above_hull_meV_per_atom": 45, "cohesive_energy_eV_per_atom": 2.15, "band_gap_eV": 0.0, "states_at_fermi_level_per_eV_per_atom": 0.39, "unenhanced_sommerfeld_coefficient_mJ_per_K2_per_mol_of_atoms": 0.91, "density_g_per_cm3": 2.01, "volume_Å3_per_atom": 20.68, "magnetic_order": "none", "dimensions_of_bonding": 3, "is_polar": true, "nearest_neighbours_Å": {"Mg–Al": 3.03}, "neighbours": {"Mg1": "4 Al (2 at 3.03 and 2 at 3.14 Å) and 8 Mg (2 at 3.05, 2 at 3.08 and 4 at 3.13 Å) [anticuboctahedron]", "Mg2": "3 Al (2 at 3.03 and 1 at 3.13 Å) and 9 Mg at 3.05 to 3.13 Å [anticuboctahedron]", "Al": "10 Mg (6 at 3.03, 2 at 3.13 and 2 at 3.14 Å) and 2 Al at 3.08 Å [anticuboctahedron]"}, "lowest_mixture_of_other_formulas": [{"formula": "Mg3Al2", "space_group": "P4_132", "share_of_atoms": 0.625, "formation_energy_eV_per_atom": -0.018, "structure_is_from": "OQMD"}, {"formula": "Mg", "share_of_atoms": 0.375}], "energy_above_that_mixture_meV_per_atom": 45}, "notes_on_the_results": {"notes": ["Another structure of this formula, one from the Materials Project in space group P6_3/mmc, lies 26 meV per atom below the crystal. That structure has a formation energy of 0.008 eV per atom and 20.6 Å³ per atom, and is listed with 8 atoms in its primitive cell. On its own mesh of k-points, that structure's gap is zero in r²SCAN.", "No lower state came from starting with parallel or opposed spins."]}, "run_times": {"relaxation_and_ground_state": ["The learned potential PET-MAD, first guess at the structure, which DFT may not use (4 atoms): 10 s on 4 vCPUs (AMD EPYC).", "r²SCAN single point, 7 runs: from 9 s (4 atoms, 432 k-points, light settings) to 29 s (8 atoms, 216 k-points, spin-polarised, light settings) on 4 vCPUs (Intel Xeon), summing to 1.9 min.", "r²SCAN single point, 2 runs (8 atoms, 240 k-points, spin-polarised, light settings): 5 to 9 s each on 16 vCPUs (Intel Xeon).", "r²SCAN relaxation (4 atoms, 480 k-points, 5 steps): 17 s on 4 vCPUs (Intel Xeon).", "r²SCAN relaxation (4 atoms, 3,000 k-points, 6 steps): 27 s on 16 vCPUs (Intel Xeon).", "r²SCAN single point with band energies (4 atoms, 540 k-points, bands at 403 k-points): 26 s on 4 vCPUs (Intel Xeon).", "Together these used 22 vCPU-minutes."]}}